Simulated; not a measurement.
{"formula": "Ac2CoRhO6", "space_group": "P2_1/c", "property": "Bader charges", "method": {"name": "r²SCAN+U (U = 2.3 eV on Co), with Bader's analysis of the density", "program": "our DFT code", "known_error": "In our tests on over 100 crystals, our DFT code's and VASP's mean charges of an element differed by 0.01 e in the median, and by about 0.3 e at most, in perchlorates, where our DFT code's match a calculation with all the electrons."}, "notes": ["A Bader charge is not an oxidation state: in a salt it's usually smaller, and in an alloy it also counts how the atoms share the space.", "Our own script averages the atoms' charges, and gives any maximum of the density on a bond between two like atoms of a non-metal or metalloid to those atoms.", "Electrons between the atoms, as in an electride, count as an atom's unless the density has a maximum there.", "The values leave out spin–orbit coupling.", "The remaining notes are on the crystal's structure and ground state.", "The magnetic orders were compared without spin–orbit coupling, which is strong on Rh, and can change which is lowest.", "r²SCAN+U can choose the wrong magnetic order, or give one to a crystal that really has none."], "caution": "The crystal's structure or ground state is in some doubt; see the notes after the results.", "values": {"mean_charges_e": {"Co": 1.44, "Rh": 1.53, "Ac": 2.29, "O": -1.26}, "mean_basin_volumes_Å3": {"Co": 8.3, "Rh": 10.6, "Ac": 20.0, "O": 11.7}}, "structure": {"cell": {"a": 5.684, "b": 5.703, "c": 9.798, "beta": 125.5}, "sites": [["Co", "2a", 0, 0, 0], ["Rh", "2d", 0.5, 0, 0.5], ["Ac", "4e", 0.2554, 0.0248, 0.7498], ["O", "4e", 0.1949, 0.0112, 0.2542], ["O", "4e", 0.2591, 0.7188, 0.0317], ["O", "4e", 0.3149, 0.2211, 0.0318]], "relaxed_in": "r²SCAN+U (U = 2.3 eV on Co)", "starting_structure": "a calculated one from the Alexandria database"}, "ground_state": {"method": "r²SCAN+U", "program": "our DFT code", "energy_above_hull_meV_per_atom": 0, "magnetic_order": "ferromagnetic"}, "notes_on_the_results": {"notes": ["The remaining notes are on the crystal's structure and ground state.", "The crystal comes out as a metal with its U, which suits insulators: a U favours moments, and an order of charges or orbitals that would open a gap can be missed."]}, "run_times": {"this_property": ["Our DFT code, r²SCAN+U single point with Bader charges (20 atoms, 350 k-points, spin-polarised): 3.5 min on 16 vCPUs (Intel Xeon)."]}}